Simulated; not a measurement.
{"formula": "Na2Cu(SO4)2·2H2O", "space_group": "P2_1/c", "property": "band gap and magnetic moments under pressure", "method": {"name": "r²SCAN, from cells of slightly less and more volume with the shape and atoms relaxed, at 0 K", "program": "dft", "known_error": "In our tests of r²SCAN on nine mostly stiff crystals without moments, the gap's dE/d ln V was on average 1.0 eV from the measured one and its dE/dP 7 meV per GPa, though a soft crystal's error per GPa can be many times that, and those tests say nothing of a magnet's slopes."}, "notes": ["The remaining notes are on the crystal's structure and ground state.", "r²SCAN can choose the wrong magnetic order, or give one to a crystal that really has none."], "caution": "The crystal's structure or ground state is in some doubt; see the notes after the results.", "values": {"gap_slope_with_pressure_meV_per_GPa": -41.2, "gap_slope_with_log_volume_eV": 1.86, "least_direct_gap_slope_with_log_volume_eV": 1.86, "log_moment_slope_with_log_volume": 0.1, "hydrostatic_bulk_modulus_GPa": 45.1}, "structure": {"cell": {"a": 5.77, "b": 12.596, "c": 5.547, "beta": 109.01}, "sites": [["Na", "4e", 0.4288, 0.1241, 0.7918], ["Cu", "2a", 0, 0, 0], ["H", "4e", 0.0688, 0.2006, 0.018], ["H", "4e", 0.2933, 0.145, 0.2181], ["S", "4e", 0.2405, 0.6183, 0.0422], ["O", "4e", 0.0034, 0.6725, 0.9832], ["O", "4e", 0.1694, 0.1351, 0.0488], ["O", "4e", 0.2356, 0.5422, 0.8303], ["O", "4e", 0.2972, 0.5578, 0.2823], ["O", "4e", 0.4417, 0.6941, 0.0573]], "relaxed_in": "r²SCAN", "starting_structure": "a measured one from the Crystallography Open Database"}, "ground_state": {"method": "r²SCAN", "program": "dft", "energy_above_hull_meV_per_atom": 0, "band_gap_eV": 1.68, "magnetic_order": "ferromagnetic", "kind_of_order_is_decided_in_this_method": false}, "notes_on_the_results": {"notes": ["With 2% less and more volume (steps of 0.02 in ln V), and the shape and atoms relaxed, in the same magnetic order, the pressure changes by +0.96 and −0.84 GPa, which is a bulk modulus of 45.1 GPa. Each 1% of volume changes a by 0.45%, b by 0.27% and c by 0.33%, and the angles too.", "The r²SCAN gap changes by −38 meV when squeezed and by +36 meV when stretched, so dE/d ln V is 1.86 eV and dE/dP is −41.2 meV per GPa.", "The gap stays direct, so the least direct gap has nearly the same slope.", "The integral of the spin density's size, which is 0.06 μB per atom, changes by −0.20% when squeezed and by +0.19% when stretched, so d ln m/d ln V is 0.10. The net moment doesn't change.", "The remaining notes are on the crystal's structure and ground state.", "The magnetic order is undecided, since the lowest states are too close to rank with confidence.", "Without a U, the gap in r²SCAN of a compound with moments on an open d shell can be several times too narrow."]}, "run_times": {"this_property": ["r²SCAN relaxation in a fixed cell, 7 runs (38 atoms, 96 k-points, spin-polarised): from 43 s (2 steps) to 91 s (7 steps) on 16 vCPUs, summing to 8.0 min.", "r²SCAN single point with band energies, 3 runs (38 atoms, 96 k-points, bands at 43 k-points, spin-polarised): 28 to 40 s each on 16 vCPUs (AMD EPYC), summing to 1.8 min.", "Together these used 2.6 vCPU-hours."]}}